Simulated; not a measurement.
{"formula": "MgCuAgZn", "space_group": "F-43m", "property": "relaxed structure and formation energy", "method": {"name": "r²SCAN", "program": "dft", "known_error": "On alloys and other crystals with few anions or none in our tests, it missed measured formation enthalpies by 0.05 eV per atom and volumes by 1.5% on average. Its competing phases and elements may have used any of our builds. Put on one zero, their energies agreed within 0.13 meV per atom in nine of ten, but about one magnetic run in fifty ended in another state."}, "notes": ["A learned potential took the relaxation's first steps, and DFT finished it. No distortion of lower symmetry was looked for, except any that an order of spins or orbitals brings, so the crystal may be unstable against one.", "The hull is built from a list of measured and predicted phases of these elements, in the same method. Most of those were relaxed by a learned potential and then loosely by DFT, which in a few left the potential's cell as it was.", "In our tests the cohesive energies of 22 transition metals missed by 0.4 eV per atom on average, and a compound carries its elements' errors in proportion.", "The states at the Fermi level are averaged over about 0.1 eV.", "The formation energy is relative to hcp Mg, fcc Cu, fcc Ag and hcp Zn.", "Our list of phases has no other structure of this formula, so none was compared."], "values": {"formation_energy_eV_per_atom": -0.082, "energy_above_hull_meV_per_atom": 84, "cohesive_energy_eV_per_atom": 2.57, "band_gap_eV": 0.0, "states_at_fermi_level_per_eV_per_atom": 0.26, "unenhanced_sommerfeld_coefficient_mJ_per_K2_per_mol_of_atoms": 0.61, "density_g_per_cm3": 7.17, "volume_Å3_per_atom": 15.11, "magnetic_order": "none", "dimensions_of_bonding": 3, "is_polar": false, "nearest_neighbours_Å": {"Cu–Zn": 2.7, "Mg–Ag": 2.7, "Mg–Cu": 2.7}, "neighbours": {"Mg": "4 Cu at 2.70 Å, 4 Ag at 2.70 Å and 6 Zn at 3.11 Å", "Cu": "4 Mg at 2.70 Å, 4 Zn at 2.70 Å and 6 Ag at 3.11 Å", "Ag": "4 Mg at 2.70 Å, 4 Zn at 2.70 Å and 6 Cu at 3.11 Å", "Zn": "4 Cu at 2.70 Å, 4 Ag at 2.70 Å and 6 Mg at 3.11 Å"}, "lowest_mixture_of_other_formulas": [{"formula": "MgCuZn", "space_group": "Imma", "share_of_atoms": 0.5, "formation_energy_eV_per_atom": -0.208, "structure_is_from": "the Materials Project"}, {"formula": "MgAg3", "space_group": "Cmcm", "share_of_atoms": 0.333, "formation_energy_eV_per_atom": -0.13, "structure_is_by_analogy": true}, {"formula": "Cu5Zn8", "space_group": "I-43m", "share_of_atoms": 0.114, "formation_energy_eV_per_atom": -0.126, "structure_is_from": "the Materials Project"}, {"formula": "Cu3Zn", "space_group": "I4/mmm", "share_of_atoms": 0.053, "formation_energy_eV_per_atom": -0.076, "structure_is_by_analogy": true}], "energy_above_that_mixture_meV_per_atom": 84}, "structure": {"cell": {"a": 6.23}, "sites": [["Mg", "4a", 0, 0, 0], ["Cu", "4c", 0.25, 0.25, 0.25], ["Ag", "4d", 0.75, 0.75, 0.75], ["Zn", "4b", 0.5, 0.5, 0.5]], "relaxed_in": "r²SCAN", "before_relaxation": {"source": "a calculated one from the Open Quantum Materials Database", "space_group": "F-43m", "cell": {"a": 6.288}, "sites": [["Mg", "4a", 0, 0, 0], ["Cu", "4c", 0.25, 0.25, 0.25], ["Ag", "4d", 0.75, 0.75, 0.75], ["Zn", "4b", 0.5, 0.5, 0.5]]}}, "notes_on_the_results": {"notes": ["No lower state came from starting with parallel spins."]}, "run_times": {"relaxation_and_ground_state": ["The learned potential PET-MAD, first guess at the structure, which DFT may not use (4 atoms): 17 s on 4 vCPUs (AMD EPYC).", "r²SCAN single point, 4 runs (4 atoms): from 5 s (8×8×8 k-mesh, light settings) to 6 s (8×8×8 k-mesh, spin-polarised, light settings) on 4 vCPUs (AMD EPYC), summing to 22 s.", "r²SCAN relaxation, 2 runs (4 atoms): 8 s (9×9×9 k-mesh, 4 steps) and 18 s (15×15×15 k-mesh, 5 steps) on 4 vCPUs (AMD EPYC).", "r²SCAN single point with band energies (4 atoms, 9×9×9 k-mesh, bands at 132 k-points): 8 s on 4 vCPUs (AMD EPYC).", "Together these used 4.9 vCPU-minutes."]}}